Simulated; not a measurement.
{"formula": "CaAgSbTe3", "space_group": "P2_1/m", "property": "point defect", "of": {"defect": "Ca on Sb's site"}, "method": {"name": "DD-RSH-CAM supercell at one k-point, with the atoms held where r²SCAN+rVV10 left them after a search in PBEsol, and corrected for its size", "program": "VASP 6.6.1, with our DFT code for the band gap and the permittivities, and pydefect 0.10.1 for the correction"}, "notes": ["Charges from +1 to −1 were calculated, in a supercell of 48 atoms whose images lie 11.6 Å apart. There, at one mean-value k-point, away from Γ, VASP relaxed eight defect structures with PBEsol, and then, with r²SCAN+rVV10, the best at each charge that the defect held. A relaxation stops, often at its first step in the second functional, once it is predicted to gain under 4 meV more in the first or 8 meV in the second, and that gain is counted. One that runs out of steps may have up to 50 meV left. The size correction (after Kumagai and Oba) uses a static permittivity of 28 to 100 by axis.", "Only the nearest neighbours are listed, so longer bonds may be left out.", "A shallow level's depth isn't the hybrid's own, since the model takes its mass and permittivity from the study in r²SCAN.", "The remaining notes are on the crystal's structure and ground state.", "r²SCAN+rVV10 puts Cu's and Ag's filled d levels too high, so such a compound's gap is typically 0.6 to 1.1 eV too narrow, and can close.", "With spin–orbit coupling a gap in r²SCAN+rVV10 is usually too narrow, so it needn't be nearer the real one than the gap without."], "caution": "Some of these results are doubtful; see the notes after them.", "values": {"host_band_gap_eV": 1.23, "stable_charges": [0, -1], "transition_levels": [{"charges": "0/-1", "above_valence_band_eV": 0.0, "below_conduction_band_eV": 1.23, "kind": "shallow acceptor"}]}, "structure": {"cell": {"a": 8.771, "b": 4.334, "c": 9.632, "beta": 102}, "sites": [["Ag", "2e", 0.0758, 0.25, 0.0797], ["Ca", "2e", 0.1802, 0.25, 0.7575], ["Sb", "2e", 0.6698, 0.25, 0.6532], ["Te", "2e", 0.0972, 0.25, 0.3831], ["Te", "2e", 0.5792, 0.25, 0.3379], ["Te", "2e", 0.7372, 0.25, 0.9901]], "relaxed_in": "r²SCAN+rVV10", "starting_structure": "a calculated one from the Alexandria database"}, "ground_state": {"method": "r²SCAN+rVV10", "program": "our DFT code", "energy_above_hull_meV_per_atom": 73, "magnetic_order": "none"}, "notes_on_the_results": {"notes": ["VASP then ran DD-RSH-CAM on two of the defect's structures and on the perfect cell, with the atoms held. Those are the states that were stable in r²SCAN or might become so, and the hybrid hasn't tested any other charge. The valence-band top is the perfect cell's highest level, moved by r²SCAN's step from its k-point to the true top, and the gap of 1.2 eV is DD-RSH-CAM's by our DFT code. These values leave out spin–orbit coupling, which narrows the ground state's gap by 0.22 eV. DD-RSH-CAM's share of exact exchange falls from 100% at short range to 7% at long range, which is the inverse of the crystal's electronic permittivity, and is half way between at 0.4 Å.", "As the Fermi level rises through the gap, the defect's charge goes from 0 to −1. (0/−1) is shallow: no deeper state of its hole was found, and a hydrogen-like model with a calculated band mass of 0.52 free-electron masses binds it by under 0.01 eV. No positive state was found to be stable in the gap.", "Counting from the valence-band top, the study from r²SCAN+rVV10's energies, in HSE06's gap of 1.2 eV, has (0/−1) shallow, under 0.01 eV from the valence-band top by a hydrogen-like model.", "At a charge of −1, it has 6 Te at 3.09 to 3.18 Å and 2 Ag at 3.61 Å, where Sb had 6 Te at 2.97 to 3.18 Å and 2 Ag at 3.73 Å.", "In DD-RSH-CAM some of the charge is in a band at a charge of 0, so that state is left out.", "These further numbers aren't settled. A state at a charge of 0 isn't counted, since some of the charge is in a band. If it is counted, then by DD-RSH-CAM's own states, at 0 and −1, (0/−1) lies 0.09 eV inside the valence band. The energy of so spread a hole depends on the cell. At its one k-point, the perfect crystal's highest filled level lies 0.27 eV below the valence-band top, and the hole gains up to 0.12 eV by exchange with itself."], "on_the_method": {"known_error": "This sort of defect wasn't checked systematically, but donors' levels deeper than 0.1 eV were 0.4 eV from measured ones on average, and anion vacancies' 0.2 eV."}}, "run_times": {"this_property": ["Our DFT code, r²SCAN DFPT permittivity and Born charges with their ground state (12 atoms, 72 k-points, 216-point k-mesh for the density and further k-points of its own for the field's response): 3.5 min on 16 vCPUs (AMD EPYC).", "Our DFT code, RPA@r²SCAN dielectric matrix at one q-point with its ground state (12 atoms, 2 k-points, 1,494 empty bands, 150 eV screening cutoff): 27 s on 16 vCPUs (AMD EPYC).", "Our DFT code, DD-RSH-CAM single point, 2 runs (12 atoms, 48 k-points): 3.8 to 4.2 min each on 16 vCPUs (Intel Xeon).", "Our DFT code, DD-RSH-CAM's screened stand-in single point with band energies (12 atoms, 48 k-points, bands at 4 k-points): 2.8 min on 16 vCPUs (AMD EPYC).", "Our DFT code, r²SCAN single point, 2 runs (12 atoms): 12 s (30 k-points) and 23 s (120 k-points) on 4 vCPUs (AMD EPYC).", "Our DFT code, r²SCAN single point with band energies (12 atoms, 72 k-points, bands at 92 k-points): 21 s on 16 vCPUs (AMD EPYC).", "Our DFT code, r²SCAN single point with band energies, 3 runs (12 atoms): from 26 s (72 k-points, bands at 21 k-points) to 33 s (70 k-points, bands at 4 k-points) on 4 vCPUs, summing to 88 s.", "Our DFT code, HSE06 single point with band energies (12 atoms, 48 k-points, bands at 4 k-points): 3.1 min on 16 vCPUs (AMD EPYC).", "Our DFT code, HSE06 single point (12 atoms, 48 k-points): 1.9 min on 16 vCPUs (AMD EPYC).", "Our DFT code, r²SCAN DFPT Γ-point phonons, permittivity and Born charges with their ground state (12 atoms, 72 k-points, 216-point k-mesh for the density and further k-points of its own for the field's response): 8.4 min on 16 vCPUs (Intel Xeon).", "pydefect, finite-size charge corrections, 8 runs: 2 to 3 s each on 4 vCPUs, summing to 17 s.", "Its runs, timed or not, include those on the perfect crystal, and the semilocal search for the defect's structures."]}}